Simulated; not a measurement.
{"formula": "NaCa2C3H", "space_group": "P4/mbm", "property": "Bader charges", "method": {"name": "r²SCAN, with Bader's analysis of the density", "program": "our DFT code", "known_error": "In our tests on over 100 crystals, our DFT code's and VASP's mean charges of an element differed by 0.01 e in the median, and by about 0.3 e at most, in perchlorates, where our DFT code's match a calculation with all the electrons."}, "notes": ["Sites are numbered by element in the order of the structure's list, and are given only where an element's atoms differ by 0.05 e or more.", "A Bader charge is not an oxidation state: in a salt it's usually smaller, and in an alloy it also counts how the atoms share the space.", "Our own script averages the atoms' charges, and gives any maximum of the density on a bond between two like atoms of a non-metal or metalloid to those atoms.", "The remaining notes are on the crystal's structure and ground state.", "The gap in r²SCAN is typically 20 to 30% too narrow, by our tests."], "structure": {"cell": {"a": 6.916, "c": 3.88}, "sites": [["Na", "2a", 0, 0, 0], ["Ca", "4h", 0.1805, 0.6805, 0.5], ["C", "2d", 0, 0.5, 0], ["C", "4g", 0.3643, 0.8643, 0], ["H", "2b", 0, 0, 0.5]], "relaxed_in": "r²SCAN", "starting_structure": "a calculated one, made by putting other elements into a structure from the Materials Project or the Crystallography Open Database and relaxing it with the learned potential PET-OMat"}, "values": {"mean_charges_e": {"Na": 0.79, "Ca": 1.45, "C": -0.98, "H": -0.76}, "charges_of_unlike_sites_e": {"C1": -1.22, "C2": -0.86}, "mean_basin_volumes_Å3": {"Na": 7.8, "Ca": 13.2, "C": 15.9, "H": 10.7}}, "ground_state": {"method": "r²SCAN", "program": "our DFT code", "energy_above_hull_meV_per_atom": 32, "magnetic_order": "none"}, "run_times": {"this_property": ["Our DFT code, r²SCAN single point with Bader charges (14 atoms, 192 k-points): 18 s on 4 vCPUs (Intel Xeon)."]}}